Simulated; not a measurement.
{"formula": "RuRh3", "space_group": "Pm-3m", "property": "Mössbauer parameters", "of": {"nucleus": "99Ru"}, "method": {"name": "r²SCAN", "program": "dft", "known_error": "In our tests its isomer shifts missed 11 measured ones by 0.06 mm/s on average, of a range of 1.9."}, "notes": ["The parameters are for atoms at rest. Velocities are for the γ ray of 89.4 keV.", "The isomer shift is against Ru metal, from the density at the nucleus by a straight line that is fitted to the measured shifts of 11 sites. Four of those are complex ions, which we calculated in salts of our own choice."], "caution": "The crystal's structure or ground state is in some doubt; see the notes after the results.", "structure": {"cell": {"a": 3.794}, "sites": [["Ru", "1a", 0, 0, 0], ["Rh", "3c", 0, 0.5, 0.5]], "relaxed_in": "r²SCAN", "starting_structure": "a calculated one from the Materials Project"}, "values": {"sites": {"Ru": {"isomer_shift_mm_per_s": -0.1, "quadrupole_coupling_mm_per_s": 0}}}, "ground_state": {"method": "r²SCAN", "program": "dft", "energy_above_hull_meV_per_atom": 44, "magnetic_order": "none"}, "notes_on_the_results": {"notes": ["By Löwdin's projections, Ru's d orbitals hold 7.20 electrons. These counts move charge from anions to cations, so they compare only between sites with like neighbours, and to about 0.03 electron.", "The remaining notes are on the crystal's structure and ground state.", "Another structure of this formula, one built by analogy with a form of RuIr₃, in space group I4/mmm, lies 10 meV per atom below the crystal."]}, "run_times": {"this_property": ["r²SCAN single point with electric field gradients, 2 runs (4 atoms): 12 s (6,750 k-points) and 23 s (19,652 k-points) on 4 vCPUs (AMD EPYC).", "r²SCAN single point (4 atoms, 4,000 k-points): 9 s on 4 vCPUs (AMD EPYC).", "Together these used 2.9 vCPU-minutes."]}}